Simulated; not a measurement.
{"step": "SiH3* → SiH2* + H*", "face": "C54-TiSi₂(131)", "about": "Part of a network of reactions for the thermal atomic layer deposition of TiSi2 on itself. The slab was cut from the crystal at rev-vdW-DF2's lattice (a = 4.805, b = 8.267, c = 8.541 Å), and is 7.5 Å thick, with its lowest 50% of atoms held and Si and Ti outermost. In rev-vdW-DF2 its surface energy is 10% above that of the lowest face that was tried, (111), at chemical potentials midway between those of the film's equilibria with its two neighbouring solids. In rev-vdW-DF2's tests of this slab with Cl, CO and an adatom, a finer k-mesh than the energies' moved an energy of adsorption by up to 0.01 eV (0.8%), a wider cell (where the site was the same) by 0.008 eV (0.5%), and more held layers by 0.01 eV (0.7%), where the percentages are of those energies' mean size. By rev-vdW-DF2's static energies this ending would take up more Si even at the film's Si-poor limit, so a lone fragment here binds to a face that would probably be partly covered. The film is taken to be this form of the crystal, though it may grow in another, or be amorphous.", "method": "Plane-wave PAW DFT in our DFT code. rev-vdW-DF2 made the structures and vibrations, from starts that learned potentials proposed, and r²SCAN+rVV10, optB88-vdW and RPBE are single points on those structures. optB88-vdW is close kin to rev-vdW-DF2, so their agreement shows little, and RPBE has no dispersion, so it binds large fragments too weakly. A star marks what is adsorbed. Each fragment is alone in its cell on a clean face, where a film that grows is crowded and rough. Energies are electronic, with no zero-point energy unless they say so. The slab is Ti24Si48, with its lowest 36 atoms held, in a cell of 1.11 nm² by 25 Å, with a dipole correction. Its k-mesh is 2×2 shifted for structures and 3×3 shifted for energies, which are extrapolated from a Gaussian smearing of 0.2 eV. Each energy had a search for lower electronic states. rev-vdW-DF2's also tested for a magnet, and the other methods have spin only where it found one. Wavenumbers are with the slab held still, so by the reduced mass the stretch of a bond to one of its atoms is too low, by up to about half where that atom is much the lighter. Reactants and products are each at their lowest found, and apart, from runs that aren't among those timed here. Atoms count as bonded within 1.22 times the sum of their covalent radii plus 0.1 Å, and hollows of different stacking aren't told apart.", "search": "The learned potential PET-MAD began 18 scans and 40 guesses with the bonds half made, and refined the lowest, which it also tried at 24 other places. Another learned potential climbed from 32 copies of the lowest tops. DFT tried 3 of the lowest paths, and a lower one may exist. Moves between sites and conformers are taken to be faster than the step. One calculator jumped between all these structures, which is the likely cause of any warning on its trajectory's energy.", "known_errors": ["Against 15 barriers of small molecules on Ru, Rh, Ir and NiAl, derived from measurements (three are those of functionals that match molecular beams, one of them RPBE), the mean absolute error was 0.41 eV (46% of the mean size) in rev-vdW-DF2, 0.50 (55%) in r²SCAN+rVV10, 0.35 (39%) in optB88-vdW and 0.16 (18%) in RPBE. On average rev-vdW-DF2 put the 7 from the gas 0.56 eV (77%) too low, the 5 splittings on the surface 0.29 eV (31%) too low and the 3 recombinations 0.28 eV (22%) too high. In rev-vdW-DF2, 29 differences between them of over 0.2 eV (0.87 on average) were 58% off, and 86% had the right sign. So rev-vdW-DF2 missed our pass mark (0.2 eV and 25%, with differences under 50% off and 85% right in sign). RPBE met it. Trends between faces are barely tested. No measured case had a halogen, a precursor or a large ligand, or was on Mo or a silicide.", "A random 162 steps were searched again on PET-MAD alone, about three times as hard and from another seed. In rev-vdW-DF2 its top was over 0.1 eV lower (about 14% of a typical barrier) in 24, and that much higher in 11. Only 10 of the lower ones were converged saddles that lead to the products, and those were at most 0.5 eV lower.", "As a test of the program alone, VASP made r²SCAN+rVV10 single points on the same structures for 1099 steps of smaller fragments without spin. Its barriers differed from our DFT code's by a mean 0.004 eV (0.6% of their mean size), and by at most 0.03."], "outcome": "The top is a saddle that was converged on DFT's forces, with a negative curvature along its mode. DFT relaxations from its two sides gave the structures before and after it. Those could stop at 0.05 eV/Å, so either may be a shelf and no true minimum.", "top_above_the_reactants_eV": {"rev-vdW-DF2": 0.37, "r²SCAN+rVV10": 0.4, "optB88-vdW": 0.36, "RPBE": 0.41, "range": "0.05 eV, 13% of their mean size (0.04 eV without RPBE)"}, "reaction_energy_eV": {"rev-vdW-DF2": -0.07, "r²SCAN+rVV10": -0.07, "optB88-vdW": -0.06, "RPBE": -0.03, "range": "0.04 eV, of values near zero (0.01 eV without RPBE)", "signs": "too near zero to tell"}, "rates": {"about": "By transition-state theory, at kT/h over the highest in free energy of the top and the two sides, with no tunnelling, diffusion or count of equivalent paths. Where two fragments meet, a constant is per site, and is to be multiplied by both coverages. The adsorbate's atoms vibrate harmonically on a rigid slab, with imaginary modes and those under 50 cm⁻¹ raised to that, which understates the entropy of what is loosely bound.", "°C": [200, 300, 400], "forward": {"rev-vdW-DF2_zero_point_change_to_the_top_eV": -0.07, "rev-vdW-DF2_prefactor_over_the_top_at_300_°C_per_s": "1.5e+13", "log10_rate_constant_per_s": {"rev-vdW-DF2": [9.9, 10.6, 11.0], "r²SCAN+rVV10": [9.7, 10.3, 10.8], "optB88-vdW": [10.0, 10.7, 11.1], "RPBE": [9.5, 10.2, 10.7], "range": [0.5, 0.5, 0.4], "range_without_RPBE": [0.3, 0.4, 0.3]}}, "backward": {"rev-vdW-DF2_zero_point_change_to_the_top_eV": -0.04, "rev-vdW-DF2_prefactor_over_the_top_at_300_°C_per_s": "1.3e+13", "log10_rate_constant_per_s": {"rev-vdW-DF2": [8.8, 9.6, 10.2], "r²SCAN+rVV10": [8.5, 9.4, 10.0], "optB88-vdW": [9.0, 9.8, 10.4], "RPBE": [8.8, 9.6, 10.2], "range": [0.5, 0.4, 0.4], "range_without_RPBE": [0.5, 0.4, 0.4]}}}, "in_rev-vdW-DF2": {"apart": {"SiH3*": "Si to 3 Si and 2 Ti; H to 1 Ti (×2)", "H*": "H to 2 Ti", "SiH2*": "Si to 3 Si and 2 Ti; H to 1 Ti"}, "along_the_path": {"before": {"eV_against_the_top_on_the_structures_mesh": -0.38, "parting_Si1–H4_Å": 1.68, "bonded": "Si to 3 Si and 2 Ti; H to 1 Ti (×2)"}, "top": {"eV_against_the_top_on_the_structures_mesh": 0.0, "parting_Si1–H4_Å": 2.75, "bonded": "Si to 3 Si and 2 Ti; H to 1 Ti (×2)"}, "after": {"eV_against_the_top_on_the_structures_mesh": -0.31, "parting_Si1–H4_Å": 3.54, "bonded": "Si to 3 Si and 2 Ti; H to 1 Ti; H to 1 Si and 1 Ti"}}, "at_the_top": {"bonds_to_the_slab_Å": {"Si1–Si(s)": [2.37, 2.43, 2.69], "Si1–Ti(s)": [2.71, 2.96], "H2–Ti(s)": [1.89], "H4–Ti(s)": [1.77]}, "own_bonds_Å": {"Si1–H2": 1.68, "Si1–H3": 1.49}, "bader_charge_e": -0.69, "bader_charges_e": {"Si1": 0.98, "H2": -0.62, "H3": -0.6, "H4": -0.46}, "work_function_eV": {"clean": 4.38, "with_it": 4.75}, "d_band_centre_of_the_bonded_atoms_when_clean_eV": 0.95, "largest_move_of_a_slab_atom_Å": 0.15, "wavenumbers_cm-1": "270i 172 250 286 342 473 519 628 1244 1331 1492 2133", "structure_Å": "Si1 0.00 0.00 1.20; H2 1.59 0.26 1.68; H3 -0.47 0.00 2.61; H4 -1.94 -1.91 1.59; Si(s) 0.88 -1.26 -0.69; Si(s) -2.01 0.03 -0.59; Si(s) -0.31 1.98 -0.06; Ti(s) -1.32 -2.35 -0.01; Ti(s) 2.31 0.76 0.00"}}, "run_times": ["a search for a fragment's poses with the learned potential PET-MAD (76 atoms): 88 s on 16 vCPUs (Intel Xeon).", "a search for a step's saddles with the learned potential PET-MAD (76 atoms): 414 s on 16 vCPUs (Intel Xeon).", "rev-vdW-DF2 search for a saddle and its ends in our DFT code, with the learned potential PET-MAD choosing the steps, 2 runs (76 atoms): 174 to 516 s each on 16 vCPUs (AMD EPYC, Intel Xeon).", "rev-vdW-DF2 relaxation of a slab in our DFT code (72 atoms): 31 s on 16 vCPUs (AMD EPYC).", "rev-vdW-DF2 single point on a slab in our DFT code, with a search for lower electronic states, 3 runs (72 to 76 atoms): 14 to 650 s each on 16 vCPUs (AMD EPYC, Intel Xeon).", "r²SCAN+rVV10 single point on a slab in our DFT code, with a search for lower electronic states, 2 runs (72 to 76 atoms): 88 to 104 s each on 16 vCPUs (AMD EPYC).", "optB88-vdW single point on a slab in our DFT code, with a search for lower electronic states, 2 runs (72 to 76 atoms): 31 to 109 s each on 16 vCPUs (AMD EPYC, Intel Xeon).", "RPBE single point on a slab in our DFT code, with a search for lower electronic states, 2 runs (72 to 76 atoms): 40 to 47 s each on 16 vCPUs (Intel Xeon).", "searches for saddles and their ends with a learned potential, and not DFT (76 atoms): 25 s on one shared H100.", "rev-vdW-DF2 force constants of an adsorbate by finite differences in our DFT code (76 atoms): 426 s on 16 vCPUs (Intel Xeon)."]}